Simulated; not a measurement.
{"formula": "Sc2PTe2", "space_group": "R-3m", "property": "optical response and colour of a metal", "method": {"name": "r²SCAN+rVV10", "program": "dft", "known_error": "In our tests on 21 metals, its reflectance near 633 nm missed the measured one by 4 percentage points in the median, but by 19 to 28 in copper, TiN and AuAl₂, and in an earlier test by 38 in VN."}, "notes": ["The spectrum is that of independent particles, without local fields or spin–orbit coupling. The free electrons' damping isn't calculated, but taken as 0.1 eV. The transitions between bands are smeared by 0.1 eV, and their lifetimes, which would smooth peaks and dips, are left out.", "A reflectance is a flat surface's at normal incidence, and the colour is that of its mirror reflection in daylight. They and ε are means over polarisations. The film is free-standing and has that mean ε, and the sunlight is AM1.5G. The sphere is far smaller than the wavelength, and a value for a range is a mean over photon energy. The dip is the lowest clear local minimum from 390 to 750 nm, and its place is only rough.", "Local fields would change ε most for light polarised perpendicular to its layers.", "The lowest plasmon is taken as the first energy at which ε₁ rises through zero with an ε₂ under 2, or under 5 if that zero is sharp. The strongest peak of energy loss can lie far higher."], "values": {"unscreened_plasma_energy_of_free_electrons_eV": 3.22, "least_unscreened_plasma_energy_over_polarisations_eV": 1.73, "polarisation_of_plasmon_and_onset": "across c", "lowest_plasmon_eV": 7.05, "interband_onset_eV": null, "reflectance_percent": {"450 nm": 33, "550 nm": 28, "633 nm": 32, "650 nm": 35}, "permittivity_at_633_nm": {"ε1": 1.5, "ε2": 6.5}, "dip_in_reflectance": {"wavelength_nm": 580, "reflectance_percent": 26}, "interband_ε2": {"0.5 eV": 31, "0.75 eV": 20, "1 eV": 14, "1.25 eV": 14, "1.5 eV": 8.9, "2 eV": 6.1, "3 eV": 10, "5 eV": 6.3}, "colour_CIELAB": {"L*": 60, "a*": 3, "b*": -7, "C*": 8}, "sunlight_absorbed_by_an_opaque_piece_percent": 56, "daylight_through_a_10_nm_film_percent": 53, "width_of_hyperbolic_range_eV": 0.0, "absorption_of_a_small_sphere_in_water_um2_per_um3": {"400 to 700 nm": 16, "700 to 1350 nm": 10}, "mean_interband_ε2_from_800_to_2500_nm": 17}, "structure": {"cell": {"a": 3.801, "c": 30.294}, "sites": [["Sc", "6c", 0, 0, 0.3832], ["P", "3a", 0, 0, 0], ["Te", "6c", 0, 0, 0.2208]], "relaxed_in": "r²SCAN+rVV10", "starting_structure": "a calculated one from the Alexandria database"}, "ground_state": {"method": "r²SCAN+rVV10", "program": "dft", "energy_above_hull_meV_per_atom": 125, "magnetic_order": "none"}, "notes_on_the_results": {"notes": ["The free electrons' plasma energy is 3.22 eV (3.8 across c and 1.7 along c). The plasmon is given for light polarised across c, where the crystal conducts best. That polarisation's ε₁ first rises through zero at 1.94 eV, but with an ε₂ of 5.1 that is too damped to count as a plasmon. The lowest zero that is sharp, or has little loss, is the plasmon at 7.05 eV. By axis, the lowest plasmons are: 7.05 eV (a zero at 1.94 eV is too damped) across c and none under 8 eV (a zero at 0.40 eV is too damped) along c.", "Up to 8 eV, the mean ε₂ of the transitions between bands has a local peak of 11 at 3.2 eV. For light polarised across c, the ε₂ of the transitions between bands is already over 1 at 0.3 eV, the lowest energy that is looked at, so no onset is given. A clear window, in which it stays under 1 just above the plasmon, is looked for only where the plasmon lies under 5 eV.", "At 633 nm, depending on the polarisation, it reflects 29% across c and 37% along c, a contrast of 7 points by the unrounded values.", "Between 0.5 and 5 eV, a small sphere of it in water absorbs with its most prominent peak at 1.88 eV, where its cross-section for each volume is 24 μm² per μm³ and ε is −0.72 + 5.7i for the polarisation that absorbs most. By 5 eV that cross-section has risen further, to 53. The sphere's plasmon needs ε₁ near −3.5 and a small ε₂.", "From 0.40 eV to 1.93 eV, ε₁ is negative for one polarisation and positive for another, and that is the widest of several such stretches. But to count as hyperbolic it has to be larger in size than ε₂ in both, and no such range is 0.05 eV wide. Within that stretch it comes nearest at 1.40 eV, where ε is −8.5 + 9.6i across c and 12 + 13i along c."]}, "run_times": {"this_property": ["r²SCAN+rVV10 single point with independent-particle optics (5 atoms, 578 k-points, 289-point k-mesh for the optics, 76 bands, k·p interpolation between the k-points): 36 s on 4 vCPUs (AMD EPYC)."]}}